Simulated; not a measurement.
{"formula": "Ru2RhPt", "space_group": "Pmma", "property": "electric field gradients and quadrupole couplings", "method": {"name": "r²SCAN", "program": "dft", "known_error": "These runs use's own PAW data, which differ from the ground state's."}, "notes": ["The gradients are for atoms at rest. Vzz is the tensor's principal value of largest size. A coupling is the size of eQVzz/h, for the isotope's tabulated quadrupole moment Q (Stone, IAEA, INDC(NDS)-0833, 2021). A site's number counts its element's sites in the structure's order.", "Spin–orbit coupling is left out, which can move the gradients at and beside Pt. In our tests it moved some heavy elements' by next to nothing, and Bi's in Bi₂Se₃ by over half.", "We haven't compared a gradient at Pt with measurement, so the known error doesn't cover it."], "caution": "Some of these results are doubtful; see the notes after them.", "values": {"sites": {"Ru1": {"Vzz_1e21_V_per_m2": -0.96, "asymmetry": 0.44, "isotope": "101Ru", "quadrupole_coupling_size_MHz": 10.7, "highest_NQR_line_MHz": 3.11}, "Ru2": {"Vzz_1e21_V_per_m2": -0.87, "asymmetry": 0.27, "isotope": "101Ru", "quadrupole_coupling_size_MHz": 9.65, "highest_NQR_line_MHz": 2.85}, "Rh": {"Vzz_1e21_V_per_m2": 1.83, "asymmetry": 0.21}, "Pt": {"Vzz_1e21_V_per_m2": 3.27, "asymmetry": 0.27, "Vzz_axis": "along c"}}}, "structure": {"cell": {"a": 3.811, "b": 3.815, "c": 7.696}, "sites": [["Ru", "2e", 0.25, 0, 0.1177], ["Ru", "2f", 0.25, 0.5, 0.8826], ["Rh", "2e", 0.25, 0, 0.6318], ["Pt", "2f", 0.25, 0.5, 0.3688]], "relaxed_in": "r²SCAN", "starting_structure": "a calculated one from the Alexandria database"}, "ground_state": {"method": "r²SCAN", "program": "dft", "energy_above_hull_meV_per_atom": 16, "magnetic_order": "none"}, "notes_on_the_results": {"notes": ["At Pt, a coarser mesh of k-points changes the gradient by 7%.", "By Löwdin's projections in the DFT code, Pt's d orbitals hold 8.85 electrons, and dxy + dx²−y² − (dxz + dyz)/2 − dz² is 0.00, with z along the axis of Vzz. These counts move charge from anions to cations, so they compare only between sites with like neighbours, and to about 0.03 electron. A positive imbalance makes Vzz more positive, but uneven p orbitals, which aren't counted, often outweigh it.", "The gradient at Pt is what is left of large parts that cancel.", "At Ru1, Ru2 and Rh, a coarser mesh of k-points may change the gradient by up to a quarter, or by 0.04 × 10²¹ V/m² where it is small."]}, "run_times": {"this_property": ["r²SCAN single point with electric field gradients (8 atoms, 3,564 k-points): 73 s on 4 vCPUs (Intel Xeon).", "r²SCAN single point with electric field gradients on a coarser k-mesh as a check (8 atoms, 1,584 k-points): 51 s on 4 vCPUs (Intel Xeon).", "r²SCAN single point (8 atoms, 800 k-points): 39 s on 4 vCPUs (AMD EPYC).", "Together these used 11 vCPU-minutes."]}}